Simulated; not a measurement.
{"formula": "MgAl2S4", "space_group": "Pnma", "property": "phonon spectrum", "method": {"name": "harmonic phonons by finite displacements in r²SCAN", "program": "Our DFT code for the forces and phonopy 4.13 for the interpolation, with our own scripts for the force constants and sums", "known_error": "In our tests of r²SCAN on insulators without moments, the highest optical frequency at Γ, without any longitudinal shift, was typically 1.3% from the measured one (91 crystals) and the entropy at 298 K 1.2% (62), with nine in ten within about 6 and 4%, but one soft polar mode was 30% too low."}, "notes": ["The force constants are from frozen waves at 8 distinct wavevectors, on a superlattice that is at least 11 Å across.", "The LO–TO splitting is from Born charges and ε∞ found by perturbation theory in our DFT code with r²SCAN.", "The optical frequencies at Γ are without the shift of the longitudinal modes.", "The sums over the modes are given whether or not the crystal survives to each temperature, and leave out anharmonicity and thermal expansion.", "An instability between the calculated wavevectors could be missed, as could a weak one to a uniform strain.", "The Debye temperature is that of a Debye spectrum with the same mean frequency, and can lie far from the usual one, which rests on the sound waves.", "The dispersion's lines are in the reciprocal axes of the conventional cell, and run from Γ up to the wave that doubles the primitive cell. A point with * is interpolated, which is least sure for the lowest branches, and can make a real mode imaginary. At ζ = 0 the longitudinal modes have their shift for that direction.", "Wavevectors q are in the reciprocal axes of the conventional cell.", "The remaining notes are on the crystal's structure and ground state.", "The gap in r²SCAN is typically 20 to 30% too narrow, by our tests."], "caution": "The crystal's structure or ground state is in some doubt; see the notes after the results.", "values": {"has_imaginary_modes": false, "highest_frequency_cm-1": 540, "optical_frequencies_at_gamma_cm-1": [71, 80, 104, 109, 128, 130, 134, 137, 143, 146, 150, 154, 159, 159, 170, 171, 171, 179, 187, 187, 187, 194, 194, 198, 199, 208, 208, 212, 212, 214, 220, 220, 221, 230, 240, 242, 254, 255, 263, 264, 266, 266, 271, 280, 285, 285, 288, 288, 290, 296, 302, 303, 306, 308, 309, 316, 320, 320, 320, 333, 337, 339, 351, 353, 372, 372, 380, 392, 402, 425, 429, 454, 456, 466, 469, 476, 496, 498, 498, 504, 507], "highest_longitudinal_frequency_at_gamma_cm-1": 540, "frequencies_at_zone_boundary_cm-1": {"q = (1/2, 0, 0)": [46, 46, 46, 46, 83, 83, 123, 123, 124, 124, 148, 148, 151, 151, 151, 151, 162, 162, 173, 173, 178, 178, 184, 184, 195, 195, 201, 201, 209, 209, 215, 215, 216, 216, 220, 220, 237, 237, 249, 249, 256, 256, 271, 271, 274, 274, 282, 282, 284, 284, 291, 291, 302, 302, 306, 306, 311, 311, 319, 319, 326, 326, 339, 339, 353, 353, 362, 362, 377, 377, 399, 399, 428, 428, 454, 454, 471, 471, 497, 497, 501, 501, 506, 506], "q = (0, 1/2, 0)": [85, 85, 85, 85, 105, 105, 109, 109, 136, 136, 136, 136, 143, 143, 158, 158, 173, 173, 179, 179, 185, 185, 197, 197, 201, 201, 208, 208, 213, 213, 216, 216, 228, 228, 229, 229, 233, 233, 246, 246, 248, 248, 265, 265, 270, 270, 275, 275, 284, 284, 285, 285, 296, 296, 297, 297, 307, 307, 315, 315, 330, 330, 332, 332, 351, 351, 355, 355, 386, 386, 391, 391, 435, 435, 437, 437, 491, 491, 493, 493, 497, 497, 504, 504], "q = (1/2, 1/2, 0)": [87, 87, 87, 87, 96, 96, 96, 96, 139, 139, 139, 139, 158, 158, 158, 158, 175, 175, 175, 175, 189, 189, 189, 189, 198, 198, 198, 198, 214, 214, 214, 214, 230, 230, 230, 230, 248, 248, 248, 248, 253, 253, 253, 253, 271, 271, 271, 271, 284, 284, 284, 284, 295, 295, 295, 295, 310, 310, 310, 310, 331, 331, 331, 331, 354, 354, 354, 354, 389, 389, 389, 389, 436, 436, 436, 436, 492, 492, 492, 492, 501, 501, 501, 501], "q = (0, 0, 1/2)": [91, 91, 94, 94, 115, 115, 119, 119, 124, 124, 139, 139, 148, 148, 155, 155, 161, 161, 178, 178, 186, 186, 189, 189, 196, 196, 199, 199, 209, 209, 216, 216, 222, 222, 222, 222, 232, 232, 241, 241, 244, 244, 260, 260, 269, 269, 273, 273, 275, 275, 280, 280, 286, 286, 296, 296, 307, 307, 313, 313, 317, 317, 326, 326, 352, 352, 389, 389, 401, 401, 405, 405, 433, 433, 455, 455, 474, 474, 474, 474, 507, 507, 527, 527], "q = (1/2, 0, 1/2)": [92, 92, 102, 102, 118, 118, 119, 119, 125, 125, 135, 135, 135, 135, 167, 167, 172, 172, 175, 175, 178, 178, 182, 182, 195, 195, 203, 203, 213, 213, 215, 215, 218, 218, 221, 221, 235, 235, 237, 237, 248, 248, 259, 259, 262, 262, 267, 267, 278, 278, 284, 284, 295, 295, 298, 298, 306, 306, 314, 314, 315, 315, 326, 326, 350, 350, 387, 387, 403, 403, 403, 403, 433, 433, 455, 455, 474, 474, 474, 474, 508, 508, 524, 524], "q = (0, 1/2, 1/2)": [109, 109, 114, 114, 127, 127, 128, 128, 132, 132, 136, 136, 151, 151, 160, 160, 166, 166, 172, 172, 175, 175, 180, 180, 201, 201, 204, 204, 214, 214, 224, 224, 225, 225, 230, 230, 232, 232, 237, 237, 253, 253, 260, 260, 265, 265, 269, 269, 281, 281, 282, 282, 287, 287, 291, 291, 301, 301, 310, 310, 330, 330, 330, 330, 350, 350, 351, 351, 397, 397, 400, 400, 441, 441, 448, 448, 475, 475, 482, 482, 507, 507, 511, 511], "q = (1/2, 1/2, 1/2)": [109, 109, 109, 109, 125, 125, 125, 125, 136, 136, 136, 136, 156, 156, 156, 156, 169, 169, 169, 169, 180, 180, 180, 180, 201, 201, 201, 201, 221, 221, 221, 221, 226, 226, 226, 226, 236, 236, 236, 236, 254, 254, 254, 254, 270, 270, 270, 270, 279, 279, 279, 279, 288, 288, 288, 288, 306, 306, 306, 306, 331, 331, 331, 331, 349, 349, 349, 349, 398, 398, 398, 398, 445, 445, 445, 445, 479, 479, 479, 479, 508, 508, 508, 508]}, "dispersion_cm-1": {"(ζ, 0, 0)": {"ζ = 0": [0, 0, 0, 71, 81, 104, 109, 128, 130, 134, 137, 143, 146, 150, 154, 159, 159, 170, 171, 172, 179, 187, 187, 187, 194, 196, 198, 199, 208, 208, 212, 212, 214, 220, 220, 221, 230, 240, 254, 254, 255, 263, 264, 266, 266, 271, 285, 285, 288, 289, 290, 296, 302, 302, 306, 307, 308, 309, 316, 320, 320, 330, 333, 339, 351, 353, 357, 372, 378, 380, 398, 402, 425, 429, 454, 456, 466, 476, 496, 498, 498, 503, 504, 508], "ζ = 1/4*": [23, 24, 43, 63, 68, 114, 114, 115, 128, 132, 139, 145, 147, 150, 156, 159, 161, 165, 172, 172, 175, 184, 185, 187, 194, 195, 199, 206, 206, 209, 210, 210, 215, 219, 221, 225, 234, 241, 245, 251, 257, 258, 268, 272, 272, 273, 281, 284, 286, 287, 289, 294, 302, 303, 305, 307, 310, 310, 317, 320, 323, 328, 335, 341, 349, 356, 356, 371, 375, 379, 398, 401, 426, 429, 454, 455, 468, 475, 496, 497, 499, 502, 505, 508], "ζ = 1/2": [46, 46, 46, 46, 83, 83, 123, 123, 124, 124, 148, 148, 151, 151, 151, 151, 162, 162, 173, 173, 178, 178, 184, 184, 195, 195, 201, 201, 209, 209, 215, 215, 216, 216, 220, 220, 237, 237, 249, 249, 256, 256, 271, 271, 274, 274, 282, 282, 284, 284, 291, 291, 302, 302, 306, 306, 311, 311, 319, 319, 326, 326, 339, 339, 353, 353, 362, 362, 377, 377, 399, 399, 428, 428, 454, 454, 471, 471, 497, 497, 501, 501, 506, 506]}, "(0, ζ, 0)": {"ζ = 0": [0, 0, 0, 71, 80, 104, 109, 128, 130, 134, 138, 143, 146, 150, 155, 159, 159, 171, 171, 172, 179, 187, 187, 187, 194, 194, 198, 199, 208, 208, 212, 212, 215, 220, 220, 221, 230, 240, 242, 254, 255, 263, 266, 266, 267, 271, 280, 285, 286, 288, 289, 296, 301, 302, 303, 306, 308, 309, 320, 320, 320, 333, 337, 339, 351, 353, 371, 372, 374, 380, 392, 402, 425, 429, 454, 466, 469, 476, 496, 498, 498, 504, 507, 509], "ζ = 1/4*": [42, 43, 78, 87, 95, 106, 109, 118, 129, 130, 137, 141, 148, 156, 156, 159, 159, 161, 173, 175, 188, 189, 194, 194, 195, 199, 201, 202, 204, 212, 216, 217, 220, 221, 224, 231, 235, 238, 246, 247, 255, 256, 258, 263, 270, 273, 276, 279, 279, 286, 287, 292, 292, 293, 302, 307, 309, 313, 316, 324, 327, 330, 331, 341, 351, 352, 361, 362, 382, 382, 389, 400, 427, 430, 448, 451, 482, 483, 495, 496, 497, 502, 504, 508], "ζ = 1/2": [85, 85, 85, 85, 105, 105, 109, 109, 136, 136, 136, 136, 143, 143, 158, 158, 173, 173, 179, 179, 185, 185, 197, 197, 201, 201, 208, 208, 213, 213, 216, 216, 228, 228, 229, 229, 233, 233, 246, 246, 248, 248, 265, 265, 270, 270, 275, 275, 284, 284, 285, 285, 296, 296, 297, 297, 307, 307, 315, 315, 330, 330, 332, 332, 351, 351, 355, 355, 386, 386, 391, 391, 435, 435, 437, 437, 491, 491, 493, 493, 497, 497, 504, 504]}, "(0, 0, ζ)": {"ζ = 0": [0, 0, 0, 71, 80, 104, 109, 128, 131, 134, 137, 143, 146, 150, 154, 159, 159, 170, 171, 171, 180, 187, 187, 187, 194, 194, 198, 199, 208, 208, 212, 212, 214, 220, 220, 221, 230, 240, 242, 255, 256, 263, 264, 266, 266, 271, 280, 285, 285, 288, 289, 290, 296, 303, 306, 308, 309, 316, 317, 320, 320, 332, 333, 337, 339, 353, 371, 372, 380, 388, 392, 423, 425, 429, 454, 456, 466, 469, 476, 496, 498, 503, 507, 540], "ζ = 1/4*": [51, 52, 85, 98, 110, 114, 116, 120, 127, 129, 134, 140, 140, 150, 152, 158, 164, 166, 174, 176, 177, 180, 187, 188, 191, 194, 194, 197, 198, 205, 212, 212, 216, 220, 220, 230, 230, 242, 247, 251, 253, 254, 267, 267, 268, 272, 277, 278, 281, 282, 287, 288, 293, 295, 295, 303, 303, 308, 310, 313, 323, 323, 324, 326, 361, 363, 371, 375, 390, 390, 405, 417, 430, 430, 452, 461, 464, 469, 478, 487, 502, 505, 516, 536], "ζ = 1/2": [91, 91, 94, 94, 115, 115, 119, 119, 124, 124, 139, 139, 148, 148, 155, 155, 161, 161, 178, 178, 186, 186, 189, 189, 196, 196, 199, 199, 209, 209, 216, 216, 222, 222, 222, 222, 232, 232, 241, 241, 244, 244, 260, 260, 269, 269, 273, 273, 275, 275, 280, 280, 286, 286, 296, 296, 307, 307, 313, 313, 317, 317, 326, 326, 352, 352, 389, 389, 401, 401, 405, 405, 433, 433, 455, 455, 474, 474, 474, 474, 507, 507, 527, 527]}}, "density_of_states": {"bin_width_cm-1": 40, "percent_of_modes": [0, 2, 6, 10, 13, 14, 14, 14, 6, 6, 3, 5, 7, 1]}, "mean_frequency_cm-1": 269, "mean_frequency_by_element_cm-1": {"Mg": 222, "Al": 306, "S": 262}, "debye_temperature_of_the_mean_frequency_K": 516, "widest_gap_cm-1": 0, "zero_point_energy_meV_per_atom": 50.0, "vibrational_free_energy_meV_per_atom": {"50 K": 50, "100 K": 48, "200 K": 38, "298 K": 18, "600 K": -81, "1000 K": -270}, "vibrational_entropy_J_per_K_mol_atoms": {"50 K": 1.0, "100 K": 5.1, "200 K": 15.0, "298 K": 22.9, "600 K": 38.9, "1000 K": 51.4}, "isochoric_heat_capacity_J_per_K_mol_atoms": {"50 K": 2.8, "100 K": 9.8, "200 K": 18.2, "298 K": 21.4, "600 K": 24.0, "1000 K": 24.6}, "isochoric_specific_heat_at_298_K_J_per_g_K": 0.725, "mean_on_site_force_constant_N_per_m": {"Mg": 78, "Al": 178, "S": 152}, "rms_displacement_along_one_axis_at_298_K_Å": {"Mg": 0.099, "Al": 0.088, "S": 0.084}, "rms_displacement_along_one_axis_at_0_K_Å": {"Mg": 0.06, "Al": 0.052, "S": 0.05}, "rms_displacement_by_axis_at_298_K_Å": {"Mg": {"a": 0.094, "b": 0.104, "c": 0.099}, "Al": {"a": 0.094, "b": 0.087, "c": 0.081}, "S": {"a": 0.088, "b": 0.084, "c": 0.082}}}, "structure": {"cell": {"a": 12.549, "b": 7.234, "c": 5.925}, "sites": [["Mg", "4c", 0.2347, 0.25, 0.4979], ["Al", "4a", 0, 0, 0], ["Al", "4c", 0.4149, 0.25, 0.91], ["S", "4c", 0.0739, 0.25, 0.7711], ["S", "4c", 0.4158, 0.25, 0.2868], ["S", "8d", 0.158, 0.5048, 0.2396]], "relaxed_in": "r²SCAN", "starting_structure": "a measured one from the Crystallography Open Database"}, "ground_state": {"method": "r²SCAN", "program": "our DFT code", "energy_above_hull_meV_per_atom": 0, "magnetic_order": "none"}, "notes_on_the_results": {"notes": ["The zone's boundary is listed only where a wave doubles the cell. The softest mode there has 62% of its kinetic energy on S and 28% on Al, and moves the atoms mostly along b.", "The spectrum has no gap wider than 6 cm⁻¹.", "The remaining notes are on the crystal's structure and ground state.", "Only estimates put some other structures of this formula higher, so one may still be lower. They rest on stored DFT results in ABINIT's r²SCAN, shifted by a fit to the scale of our DFT code's r²SCAN. Only the shift depends on structures that a learned potential relaxed."]}, "run_times": {"this_property": ["Our DFT code, r²SCAN single point (28 atoms, 32 k-points): 34 s on 4 vCPUs (AMD EPYC).", "Our DFT code, r²SCAN single point, 112 runs: from 12 s (28 atoms, 32 k-points) to 50 s (56 atoms, 16 k-points) on 16 vCPUs, summing to 49 min.", "Our DFT code, r²SCAN DFPT permittivity and Born charges with their ground state (28 atoms, 16 k-points, further k-points of its own for the field's response): 2.2 min on 4 vCPUs (Intel Xeon Platinum 8488C).", "phonopy, phonon spectrum and thermal properties from given force constants (28 atoms): 10 s on 4 vCPUs (Intel Xeon).", "phonopy, phonon density of states from given force constants (28 atoms): 2 s on 4 vCPUs (Intel Xeon).", "phonopy, phonon dispersion from given force constants (28 atoms): 2 s on 4 vCPUs (Intel Xeon).", "Together these used 13 vCPU-hours."]}}